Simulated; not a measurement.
{"formula": "GdPtBi", "space_group": "F-43m", "property": "optical response and colour of a metal", "method": {"name": "r²SCAN+rVV10", "program": "dft", "known_error": "In our tests on 21 metals, its reflectance near 633 nm missed the measured one by 4 percentage points in the median, but by 19 to 28 in copper, TiN and AuAl₂, and in an earlier test by 38 in VN."}, "notes": ["The spectrum is that of independent particles, without local fields or spin–orbit coupling. The free electrons' damping isn't calculated, but taken as 0.1 eV. The transitions between bands are smeared by 0.1 eV, and their lifetimes, which would smooth peaks and dips, are left out.", "A reflectance is a flat surface's at normal incidence, and the colour is that of its mirror reflection in daylight. They and ε are means over polarisations. The film is free-standing and has that mean ε, and the sunlight is AM1.5G. The sphere is far smaller than the wavelength, and a value for a range is a mean over photon energy.", "These are the figures of the magnetic order that is given, and can change much with that order. The plasma energy and colour can be far off if the moments are false. r²SCAN+rVV10 misplaces the f levels of Gd, so the transitions from or to them are unreliable."], "caution": "Some of these results are doubtful; see the notes after them.", "values": {"unscreened_plasma_energy_of_free_electrons_eV": null, "lowest_plasmon_eV": null, "interband_onset_eV": null, "reflectance_percent": {"450 nm": 45, "550 nm": 51, "633 nm": 48, "650 nm": 48}, "permittivity_at_633_nm": {"ε1": 15, "ε2": 19}, "interband_ε2": {"0.5 eV": 11, "0.75 eV": 11, "1 eV": 11, "1.25 eV": 11, "1.5 eV": 14, "2 eV": 19, "3 eV": 12, "5 eV": 12}, "colour_CIELAB": {"L*": 76, "a*": -5, "b*": 5, "C*": 7}, "sunlight_absorbed_by_an_opaque_piece_percent": 54, "daylight_through_a_10_nm_film_percent": 20, "absorption_of_a_small_sphere_in_water_um2_per_um3": {"400 to 700 nm": 12, "700 to 1350 nm": 2.5}, "mean_interband_ε2_from_800_to_2500_nm": 11}, "structure": {"cell": {"a": 6.711}, "sites": [["Gd", "4a", 0, 0, 0], ["Pt", "4c", 0.25, 0.25, 0.25], ["Bi", "4b", 0.5, 0.5, 0.5]], "relaxed_in": "r²SCAN+rVV10", "starting_structure": "a calculated one from the Materials Project"}, "ground_state": {"method": "r²SCAN+rVV10", "program": "dft", "energy_above_hull_meV_per_atom": 0, "magnetic_order": "antiferromagnetic"}, "notes_on_the_results": {"notes": ["In this method it is a semimetal, whose few free carriers depend on how the Fermi level is smeared. Their plasma energy comes out about 0.3 eV, which is too rough to count as a value, and the plasmon gets none either.", "Up to 8 eV, the mean ε₂ of the transitions between bands has local peaks of 23 at 2.3 eV and 16 at 4.1 eV. It is already over 1 at 0.3 eV, the lowest energy that is looked at, so no onset is given.", "Between 0.5 and 5 eV, a small sphere of it in water absorbs with its most prominent peak at 3.40 eV, where its cross-section for each volume is 24 μm² per μm³ and ε is 3.3 + 10i for the polarisation that absorbs most. By 5 eV that cross-section has risen further, to 43. The sphere's plasmon needs ε₁ near −3.5 and a small ε₂.", "The remaining notes are on the crystal's structure and ground state.", "The ground state's bands, in r²SCAN+rVV10, touch or overlap only slightly, and that functional can close a real gap.", "r²SCAN+rVV10 can choose the wrong magnetic order in a metal."]}, "run_times": {"this_property": ["r²SCAN+rVV10 single point with independent-particle optics (6 atoms, 1,372 k-points, 77 empty bands, spin-polarised): 39 min on 16 vCPUs (AMD EPYC)."]}}